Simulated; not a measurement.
{"formula": "Sc3AuC", "space_group": "P-6", "property": "electric field gradients and quadrupole couplings", "method": {"name": "r²SCAN", "program": "dft", "known_error": "These runs use's own PAW data, which differ from the ground state's."}, "notes": ["The gradients are for atoms at rest. Vzz is the tensor's principal value of largest size. A coupling is the size of eQVzz/h, for the isotope's tabulated quadrupole moment Q (Stone, IAEA, INDC(NDS)-0833, 2021). A site's number counts its element's sites in the structure's order.", "Spin–orbit coupling is left out, which can move the gradients at and beside Au. In our tests it moved some heavy elements' by next to nothing, and Bi's in Bi₂Se₃ by over half."], "caution": "Some of these results are doubtful; see the notes after them.", "structure": {"cell": {"a": 6.526, "c": 4.72}, "sites": [["Sc", "3j", 0.0268, 0.4272, 0], ["Sc", "3k", 0.3438, 0.2408, 0.5], ["Au", "1a", 0, 0, 0], ["Au", "1d", "1/3", "2/3", 0.5], ["C", "2i", "2/3", "1/3", 0.1684]], "relaxed_in": "r²SCAN", "starting_structure": "a calculated one from the Alexandria database"}, "values": {"sites": {"Sc1": {"Vzz_1e21_V_per_m2": 4.99, "asymmetry": 0.29, "isotope": "45Sc", "quadrupole_coupling_size_MHz": 26.6, "highest_NQR_line_MHz": 5.64}, "Sc2": {"Vzz_1e21_V_per_m2": 2.11, "asymmetry": 0.03, "isotope": "45Sc", "quadrupole_coupling_size_MHz": 11.2, "highest_NQR_line_MHz": 2.4}, "Au1": {"Vzz_1e21_V_per_m2": -26.9, "asymmetry": 0.0, "Vzz_axis": "along c", "isotope": "197Au", "quadrupole_coupling_size_MHz": 356, "highest_NQR_line_MHz": 178}, "Au2": {"Vzz_1e21_V_per_m2": -26.5, "asymmetry": 0.0, "Vzz_axis": "along c", "isotope": "197Au", "quadrupole_coupling_size_MHz": 350, "highest_NQR_line_MHz": 175}, "C": {"Vzz_1e21_V_per_m2": 1.56, "asymmetry": 0.0}}}, "ground_state": {"method": "r²SCAN", "program": "dft", "energy_above_hull_meV_per_atom": 79, "magnetic_order": "none"}, "notes_on_the_results": {"notes": ["By Löwdin's projections in the DFT code, Au1's d orbitals hold 9.52 electrons, and dxy + dx²−y² − (dxz + dyz)/2 − dz² is −0.01, with z along the axis of Vzz; Au2's d orbitals hold 9.50 electrons, and dxy + dx²−y² − (dxz + dyz)/2 − dz² is +0.01, with z along the axis of Vzz. These counts move charge from anions to cations, so they compare only between sites with like neighbours, and to about 0.03 electron. A positive imbalance makes Vzz more positive, but uneven p orbitals, which aren't counted, often outweigh it.", "The gradient at Au1 and Au2 is less sure than the known error says. Those of linear gold(I) were 11 to 38% too small, and those of square-planar gold(III) up to 1.9 mm/s off, most of all where the measured one is near zero.", "At Sc1, Sc2 and C, a coarser mesh of k-points may change the gradient by up to a quarter, or by 0.04 × 10²¹ V/m² where it is small.", "The remaining notes are on the crystal's structure and ground state.", "The crystal lies 79 meV per atom above another structure of this formula, one from OQMD in space group Pnma."]}, "run_times": {"this_property": ["r²SCAN single point with electric field gradients (10 atoms, 2,873 k-points): 97 s on 4 vCPUs (Intel Xeon).", "r²SCAN single point with electric field gradients on a coarser k-mesh as a check (10 atoms, 1,400 k-points): 62 s on 4 vCPUs (Intel Xeon).", "r²SCAN single point (10 atoms, 704 k-points): 68 s on 4 vCPUs (Intel Xeon).", "Together these used 15 vCPU-minutes."]}}